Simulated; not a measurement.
{"formula": "NaVSi2O6", "space_group": "C2/c", "property": "altermagnetism and spin splitting", "method": {"name": "r²SCAN+U (U = 1 eV on V)", "program": "dft", "known_error": "Its classing of a given order agreed with a second analysis for all 137 antiferromagnets in our tests, so it is as sure as the calculated order and structure."}, "notes": ["The remaining notes are on the crystal's structure and ground state.", "In our tests on oxides, the gap in r²SCAN with a U missed measured ones by 0.5 eV on average, and was about as often too wide as too narrow.", "r²SCAN+U can choose the wrong magnetic order, or give one to a crystal that really has none."], "values": {"is_altermagnet": false, "largest_spin_moment_within_a_sphere_μB": 1.52}, "structure": {"cell": {"a": 9.657, "b": 8.72, "c": 5.303, "beta": 106.69}, "sites": [["Na", "4e", 0, 0.199, 0.25], ["V", "4e", 0, 0.5935, 0.25], ["Si", "8f", 0.2078, 0.091, 0.7581], ["O", "8f", 0.1165, 0.4189, 0.1479], ["O", "8f", 0.1372, 0.2573, 0.6904], ["O", "8f", 0.1475, 0.01, 0.9852]], "relaxed_in": "r²SCAN+U (U = 1 eV on V)", "starting_structure": "a measured one from the Crystallography Open Database"}, "ground_state": {"method": "r²SCAN+U", "program": "dft", "energy_above_hull_meV_per_atom": 0, "magnetic_order": "antiferromagnetic"}, "notes_on_the_results": {"notes": ["In the calculated order, spins are opposed in all of the V–V pairs at 3.11 Å. The real crystal's pattern can be another.", "It isn't an altermagnet, since an inversion takes one spin's atoms to the other's, which makes the two spins' bands the same at every k-point. None of the orders that were searched is one."]}}